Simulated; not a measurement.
{"formula": "Ca2MgSi2O7", "space_group": "P-42_1m", "property": "surface energy and band edges", "of": {"face": "(1 0 1)", "termination": "O (out of 3 O), with Ca at 0.28 Å, 2 O (out of 3 O) at 1.22 Å and Si at 1.35 Å beneath it as cut"}, "method": {"name": "r²SCAN on a slab", "program": "dft"}, "notes": ["The cut isn't flat, but goes round some atoms.", "The cut breaks 19.3 Ca–O (2.45 to 2.72 Å) and 2.8 Mg–O (1.92 Å) bonds per nm², for the two new faces together.", "The slab is bare and stoichiometric. A learned potential (PET-OMat) chose its cut and starting positions, from which r²SCAN relaxed it, with its middle held.", "The remaining notes are on the crystal's structure and ground state.", "The gap in r²SCAN is typically 20 to 30% too narrow, by our tests."], "caution": "Some of these results are doubtful; see the notes after them.", "values": {"surface_energy_J_per_m2": null, "ionisation_energy_eV": null, "electron_affinity_eV": null}, "structure": {"cell": {"a": 7.821, "c": 4.984}, "sites": [["Ca", "4e", 0.1682, 0.6682, 0.4956], ["Mg", "2a", 0, 0, 0], ["Si", "4e", 0.3591, 0.8591, 0.0689], ["O", "2c", 0, 0.5, 0.8141], ["O", "4e", 0.3582, 0.8582, 0.7477], ["O", "8f", 0.0819, 0.1847, 0.7813]], "relaxed_in": "r²SCAN", "starting_structure": "a calculated one from the Materials Project", "slab": {"atoms": 120, "thickness_A": 21.0, "surface_cell": {"a": 7.82, "b": 9.27, "gamma": 90.0}}}, "ground_state": {"method": "r²SCAN", "program": "dft", "energy_above_hull_meV_per_atom": 21, "magnetic_order": "none"}, "notes_on_the_results": {"notes": ["More than 3.5 Å below the face, neighbouring atoms move 0.7 Å against each other as the slab relaxes, so it may no longer be a piece of this crystal. So its figures are unreliable, and none is given as a value."], "on_the_method": {"known_error": "None applies, since it gives no value."}}, "run_times": {"this_property": ["The learned potential PET-OMat, first guess at the structure, which DFT may not use (24 atoms): 10 s on 4 vCPUs (Intel Xeon).", "The learned potential PET-OMat, screening and relaxations of candidate slabs, 3 runs (at most 128 atoms): from 2.2 min (1 face) to 15 min (12 faces) on 16 vCPUs, summing to 23 min.", "r²SCAN relaxation in a fixed cell (72 atoms, 6 k-points, cell with vacuum, 6 steps): 5 s on one H100 GPU.", "r²SCAN relaxation in a fixed cell, 4 runs (cell with vacuum): from 38 s (48 atoms, 12 k-points, 7 steps) to 3.1 min (120 atoms, 6 k-points, 10 steps) on 16 vCPUs (AMD EPYC), summing to 5.7 min.", "r²SCAN relaxation in a fixed cell (72 atoms, 9 k-points, cell with vacuum, 5 steps): 2.1 min on 4 vCPUs (Intel Xeon Platinum 8259CL).", "r²SCAN single point, 7 runs: from 14 s (24 atoms, 54 k-points) to 97 s (72 atoms, 9 k-points, cell with vacuum) on 4 vCPUs, summing to 5.0 min.", "r²SCAN single point, 4 runs (cell with vacuum): from 28 s (48 atoms, 15 k-points) to 64 s (120 atoms, 9 k-points) on 16 vCPUs (AMD EPYC), summing to 2.7 min.", "r²SCAN single point with band energies, 3 runs (cell with vacuum): from 60 s (120 atoms, 9 k-points, bands at 10 k-points) to 4.0 min (120 atoms, 9 k-points, bands at 14 k-points) on 16 vCPUs (AMD EPYC), summing to 6.4 min.", "r²SCAN single point with band energies, 2 runs (24 atoms, bands at 1 k-point): 12 s (16 k-points) and 16 s (45 k-points) on 4 vCPUs (AMD EPYC).", "HSE06 single point (24 atoms, 16 k-points): 11 s on 16 vCPUs (Intel Xeon 6975P-C).", "HSE06 single point, 2 runs (cell with vacuum): 7.8 min (48 atoms, 6 k-points) and 18 min (72 atoms, 4 k-points) on 16 vCPUs (AMD EPYC).", "Together these used 17 vCPU-hours and 5 s of an H100.", "These runs were for 3 cuts of its faces together."]}}